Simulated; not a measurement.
{"formula": "Ag2In2GeSe6", "space_group": "Cc", "property": "an insulator's quasiparticle gap, as photoemission measures it", "method": {"name": "G₀W₀, starting from the crystal as relaxed in r²SCAN+rVV10", "program": "dft", "settings": {"start": "HSE06"}, "as_run": ["G₀W₀ from HSE06, by the DFT code, on the structure that r²SCAN+rVV10 relaxed in the DFT code, with the screening's full dependence on frequency and without spin–orbit coupling or phonons."], "by_quantity": ["band gap, least direct gap: G₀W₀ from HSE06"], "in_general": "One step of many-body perturbation theory corrects a starting functional's band edges for screened exchange and correlation. Excitons, phonons and spin–orbit coupling, which usually lower absorption edges, are left out. Started from r²SCAN it averaged 0.1 eV above 24 simple solids' measured gaps, and started from HSE06 0.3, scattering by 0.2. From r²SCAN, shallow filled d levels left gaps too narrow, by 1.4 eV in CuCl and 0.5 in ZnO, probably partly because our basis is incomplete. The DFT code calculates the quasiparticle levels. Our own scripts extrapolate them in plane waves and k-points, interpolate the corrections onto the crystal's denser bands, and for heavy atoms may estimate spin–orbit coupling from its effect in r²SCAN."}, "notes": ["G₀W₀ from HSE06, by the DFT code, on the structure that r²SCAN+rVV10 relaxed in the DFT code, with the screening's full dependence on frequency and without spin–orbit coupling or phonons."], "values": {"band_gap_by_G₀W₀_from_HSE06_in_eV": 1.73, "least_direct_gap_by_G₀W₀_from_HSE06_in_eV": 1.73, "excess_of_the_least_direct_gap_over_the_band_gap_by_G₀W₀_from_HSE06_in_eV": 0}, "structure": {"cell": {"a": 12.758, "b": 7.512, "c": 12.707, "beta": 109.69}, "sites": [["Ag", "4a", 0, 0.0906, 0], ["Ag", "4a", 0.2044, 0.2883, 0.6659], ["In", "4a", 0.0231, 0.4051, 0.3102], ["In", "4a", 0.3406, 0.0632, 0.0084], ["Ge", "4a", 0.2747, 0.2364, 0.2502], ["Se", "4a", 0.0135, 0.2612, 0.4942], ["Se", "4a", 0.1953, 0.0082, 0.8072], ["Se", "4a", 0.1967, 0.2666, 0.0567], ["Se", "4a", 0.2305, 0.4863, 0.3374], ["Se", "4a", 0.3941, 0.2347, 0.6217], ["Se", "4a", 0.4674, 0.2455, 0.2949]], "relaxed_in": "r²SCAN+rVV10", "starting_structure": "a measured one from the Crystallography Open Database"}, "notes_on_the_results": {"notes": ["Band gap by G₀W₀: 1.73 eV, direct, at Γ.", "In HSE06, G₀W₀'s two edge states lie 1.35 eV apart. With bare exact exchange in place of HSE06's exchange and correlation they would lie 6.9 eV apart, so screening takes back 5.2 eV. The quasiparticles' weights Z are 0.78 at the top and 0.81 at the bottom.", "Convergence: 24 k-points, with the screening and the empty bands cut off at 100 eV, give an unconverged 1.57 eV. Extrapolating the mesh, from 9 and 24 points, changes that by +0.01 eV. Extrapolating the basis, by runs with harder PAW files and cutoffs of up to 260 eV on a coarser mesh, from r²SCAN, and by a remainder that is fitted to higher cutoffs in small cells, changes it by +0.14 eV. The numerical error is about ±0.06 eV, mostly from the basis."], "on_the_method": {"caveats": ["The numerical error is about ±0.06 eV, mostly from the basis."], "uncertainty_of_the_calculation": {"band gap": "0.06 eV"}}}, "run_times": {"this_calculation": ["G₀W₀@HSE06 quasiparticle energies with their ground state (22 atoms, 4 k-points, 1,476 bands, 100 eV screening cutoff): 73 s on 16 vCPUs (Intel Xeon).", "G₀W₀@HSE06 quasiparticle energies with their ground state, 2 runs (22 atoms, 1,476 bands, 100 eV screening cutoff): 2.7 min (9 k-points) and 8.9 min (24 k-points) on 60 vCPUs (Intel Xeon).", "G₀W₀@r²SCAN quasiparticle energies with their ground state, 2 runs (22 atoms, 2 k-points): 43 s (1,476 bands, 100 eV screening cutoff) and 1.9 min (1,591 bands, 105 eV screening cutoff) on 4 vCPUs (AMD EPYC).", "G₀W₀@r²SCAN quasiparticle energies with their ground state (22 atoms, 2 k-points, 2,949 bands, 165 eV screening cutoff): 2.0 min on 16 vCPUs (Intel Xeon).", "G₀W₀@r²SCAN quasiparticle energies with their ground state (22 atoms, 2 k-points, 5,647 bands, 260 eV screening cutoff): 3.8 min on 60 vCPUs (AMD EPYC).", "r²SCAN+rVV10 single point with band energies, 2 runs (22 atoms, 48 k-points): 18 s (bands at 5 k-points) and 27 s (bands at 3 k-points) on 16 vCPUs.", "r²SCAN single point (22 atoms, 18 k-points): 42 s on 4 vCPUs (AMD EPYC).", "r²SCAN single point (22 atoms, 75 k-points): 28 s on 16 vCPUs (AMD EPYC).", "r²SCAN single point with band energies, 2 runs (22 atoms, 48 k-points): 23 s (bands at 5 k-points) and 80 s (bands at 87 k-points) on 16 vCPUs (AMD EPYC).", "r²SCAN+SOC single point with band energies (22 atoms, 30 k-points, with a search for the band edges over many further k-points): 92 s on 16 vCPUs (AMD EPYC).", "Together these used 18 vCPU-hours."]}}